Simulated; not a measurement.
{"formula": "FeSbSe", "space_group": "P2_1/c", "property": "point defect", "of": {"defect": "interstitial H"}, "method": {"name": "DD-RSH-CAM supercell at one k-point, with the atoms held where r²SCAN left them after a search in PBEsol, and corrected for its size", "program": "VASP 6.6.1, with our DFT code for the band gap and the permittivities, and pydefect 0.10.1 for the correction", "known_error": "This sort of defect wasn't checked systematically, but donors' levels deeper than 0.1 eV were 0.4 eV from measured ones on average, and anion vacancies' 0.2 eV."}, "notes": ["Charges from +1 to −1 were calculated, in a supercell of 72 atoms whose images lie 11.5 Å apart. There, at one mean-value k-point, away from Γ, VASP relaxed 13 defect structures with PBEsol, and then, with r²SCAN, the best at each charge that the defect held. A relaxation stops, often at its first step in the second functional, once it is predicted to gain under 4 meV more in the first or 8 meV in the second, and that gain is counted. One that runs out of steps may have up to 50 meV left. The size correction (after Kumagai and Oba) uses a static permittivity of 34 to 36 by axis.", "Only its likeliest places were calculated, so a lower one may have been missed."], "caution": "Some of these results are doubtful; see the notes after them.", "values": {"stable_charges": null, "transition_levels": null}, "structure": {"cell": {"a": 6.205, "b": 6.099, "c": 6.211, "beta": 113.35}, "sites": [["Fe", "4e", 0.2096, 0.0089, 0.202], ["Sb", "4e", 0.3569, 0.638, 0.1248], ["Se", "4e", 0.1461, 0.1376, 0.8278]], "relaxed_in": "r²SCAN", "starting_structure": "a calculated one from the Materials Project"}, "ground_state": {"method": "r²SCAN", "program": "our DFT code", "energy_above_hull_meV_per_atom": 137, "magnetic_order": "none"}, "notes_on_the_results": {"notes": ["VASP then ran DD-RSH-CAM on two of the defect's structures and on the perfect cell, with the atoms held. Those are the states that were stable in r²SCAN or might become so, and the hybrid hasn't tested any other charge. The valence-band top is the perfect cell's highest level, moved by r²SCAN's step from its k-point to the true top, and the gap of 0.4 eV is DD-RSH-CAM's by our DFT code. These values leave out spin–orbit coupling, which hardly changes the ground state's gap. DD-RSH-CAM's share of exact exchange falls from 100% at short range to 4% at long range, which is the inverse of the crystal's electronic permittivity, and is half way between at 0.3 Å. Where a band edge is made of d levels whose shell isn't full, DD-RSH-CAM's gap can be far too wide: by 1 to 3 eV in the monoxides from MnO to NiO (Liu et al., 2020, J. Phys.: Condens. Matter 32, 015502). In our tests it is 0.7 eV too wide in TiO₂, whose shell is empty, and in LiCoO₂, whose cobalt has no moment, it is 6.5 eV where HSE06 gives 4.2.", "Its levels in DD-RSH-CAM aren't settled, since not every run finished soundly.", "Counting from the valence-band top, the study from r²SCAN's energies, in HSE06's gap of 1.2 eV, has (+1/0) at 0.90 eV. That puts (+1/0) 0.27 eV below HSE06's conduction-band bottom.", "These further numbers aren't settled. DD-RSH-CAM has only a state at a charge of +1, and so no level.", "The remaining notes are on the crystal's structure and ground state.", "Without spin–orbit coupling, a narrow gap in r²SCAN of a compound of Sb, Te, Hg or Tl can be too wide as well as too narrow."]}, "run_times": {"this_property": ["Our DFT code, r²SCAN DFPT permittivity and Born charges with their ground state (12 atoms, 180 k-points, further k-points of its own for the field's response): 64 s on 16 vCPUs (AMD EPYC).", "Our DFT code, RPA@r²SCAN dielectric matrix at one q-point with its ground state (12 atoms, 4 k-points, 900 empty bands, 150 eV screening cutoff): 27 s on 16 vCPUs (AMD EPYC).", "Our DFT code, DD-RSH-CAM single point, 2 runs (12 atoms, 72 k-points): 3.5 to 3.9 min each on 16 vCPUs (AMD EPYC).", "Our DFT code, DD-RSH-CAM's screened stand-in single point with band energies (12 atoms, 72 k-points, bands at 8 k-points): 5.2 min on 16 vCPUs (AMD EPYC).", "Our DFT code, r²SCAN single point (12 atoms, 48 k-points): 12 s on 4 vCPUs (AMD EPYC).", "Our DFT code, HSE06 single point with band energies (12 atoms, 72 k-points, bands at 8 k-points): 4.6 min on 16 vCPUs (AMD EPYC).", "Our DFT code, HSE06 single point (12 atoms, 72 k-points): 1.9 min on 16 vCPUs (AMD EPYC).", "Our DFT code, r²SCAN single point with band energies (12 atoms, 96 k-points, bands at 4 k-points): 15 s on 4 vCPUs (AMD EPYC).", "Our DFT code, r²SCAN DFPT Γ-point phonons, permittivity and Born charges with their ground state (12 atoms, 180 k-points, further k-points of its own for the field's response): 4.6 min on 16 vCPUs (Intel Xeon).", "pydefect, finite-size charge corrections, 14 runs: 2 to 3 s each on 4 vCPUs, summing to 37 s.", "Its runs, timed or not, include those on the perfect crystal, and the semilocal search for the defect's structures."]}}